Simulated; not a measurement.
{"subject": "Segregation of S in place of Si to the coincidence interface of Si-terminated CoSi2(111) with Ru(0001)", "series": ["Guests in place of Si at the coincidence interface of Si-terminated CoSi2(111) with Ru(0001), in which the guest changes", "S in place of Si at the interfaces of CoSi2 (fluorite), in which the other material or the faces that meet changes"], "method": "Plane-wave PAW r²SCAN, at a cutoff of 510 eV, with no spin–orbit coupling, zero-point energy or entropy. The periodic cell has 157 sites and one guest for every 0.86 nm² of the interface, 9.9 Å from its images. Its size is fixed, and its second interface, whose atoms are held, is 15.3 Å away across the CoSi2. The learned potential PET-MAD proposed forms at the interface from 48 starts. r²SCAN relaxed 7 of those forms, mostly the likeliest to be lowest. The perfect crystal, in a cell of 96 sites, was searched likewise. Throughout, the perfect crystal included, the guest replaces one Si atom. It may prefer another sort of site, which isn't compared here. A guest beside a vacancy wasn't tried, and a large one may lie lower there. Nor was it tried on the sites of the Ru or inside that, where it may lie lower. Relaxations ran to 0.015 eV/Å, looser than the program's default, on 4 k-points with a Gaussian smearing of 0.25 eV. Each energy is a single point on 27 k-points, at a smearing of 0.15 eV, with a search for lower electronic states, extrapolated to no smearing. In those the program solves a few k-points and interpolates to the rest, which isn't its default, and the search's trials take a coarser mesh. The other cells' meshes are about as dense. The other methods are such single points on r²SCAN's lowest structures, scaled to their own volume of CoSi2: PBEsol (390 eV, lengths × 0.9993) and RPBE (390 eV, lengths × 1.0144). Neighbours are an element's atoms up to 1.25 times as far as its nearest. A segregation energy is a form's energy less that of the guest's lowest form in the perfect crystal, so a negative one means that the interface binds it. Whether the guest would dissolve or precipitate isn't tested.", "known_errors": "In our tests on 6 cases at interfaces, twice the area moved the lowest segregation energy by 0.04 eV on average (8% of the mean size, and at most 0.11 eV), and the change in the work of separation by 0.07 eV on average (8% of the mean size, and at most 0.18 eV). Harder searches on other potentials found a form over 0.05 eV lower, in the bulk or at the interface, in none of 20 random cases, and on the faces in 4 of 20. None of those tests had a compound wire or SiO2. ", "lab_check": "Too few measurements could be compared to pass or fail our segregation energies at interfaces. Against the only one, a loosely measured enthalpy at Al's interface with Al₂O₃, r²SCAN bound the guest too weakly, by 57% of the measured size.", "clean_interface": {"method": "r²SCAN", "surface_cells_of_wire_and_partner": [7, 13], "angle_between_their_shortest_lattice_vectors_deg": 5.2, "wire_strain_percent": 0, "partner_principal_strains_percent": [2.0, 2.0], "wire_thickness_A": 15.3, "partner_thickness_A": 8.5, "wire_atoms_in_a_full_layer": 21, "wire_atoms_added_at_the_interface": 0, "wires_outer_layers": [{"atoms": 21, "spacing_from_the_partners_first_layer_A": 2.6}], "pairs_across_the_interface": {"Co-Ru": {"shortest_A": 2.7, "within_3.26_A": {"pairs_per_nm2": 17.5, "mean_A": 2.77}}, "Si-Ru": {"shortest_A": 2.28, "within_3.08_A": {"pairs_per_nm2": 29.2, "mean_A": 2.61}}}, "a_layer_of_the_wire": "It has 3 planes, over which its values are means. The outermost plane is 1.89 Å from the partner's first layer.", "work_of_separation_J_m2": 3.85, "work_of_parting_one_layer_within_the_wire_J_m2": 3.13, "found_by": "learned potentials' searches over translations and the number of the wire's formula units, with the lowest forms relaxed in r²SCAN. The orientation and termination were chosen, and the interface was kept sharp."}, "in_the_perfect_crystal": [{"form": "in place of Si", "r²SCAN": {"site_without_the_guest": {"neighbours": "4 Co at a mean 2.30 Å and 6 Si at a mean 2.66 Å", "Voronoi_volume_A3": 13.5}, "guest_to_neighbours_A": {"Co": [2.2, 2.2, 2.2, 2.2], "Si": [2.74, 2.74, 2.75, 2.75, 2.75, 2.76]}, "guest_Voronoi_volume_A3": 13.4, "largest_move_of_the_host_A": 0.11, "guest_Bader_charge_e": -0.65}}], "at_the_interface": [{"form": "in place of Si, 0.9 Å from the plane", "such_places_per_nm2": 1.17, "r²SCAN": {"site_without_the_guest": {"neighbours": "3 Co at a mean 2.29 Å, 3 Ru at a mean 2.46 Å and 3 Si at a mean 2.72 Å", "Voronoi_volume_A3": 13.1}, "guest_to_neighbours_A": {"Co": [2.25, 2.26, 2.26], "Ru": [2.3, 2.3, 2.3], "Si": [3.01, 3.02, 3.02, 3.51, 3.51, 3.51, 3.52, 3.52, 3.52]}, "guest_Voronoi_volume_A3": 12.4, "largest_move_of_the_host_A": 0.19, "guest_Bader_charge_e": -0.62, "segregation_energy_eV": -0.54}}, {"form": "in place of Si, 1.0 Å from the plane", "such_places_per_nm2": 3.5, "r²SCAN": {"site_without_the_guest": {"neighbours": "3 Co at a mean 2.28 Å, 3 Ru at a mean 2.62 Å and 3 Si at a mean 2.63 Å", "Voronoi_volume_A3": 13.1}, "guest_off_that_site_A": 0.38, "guest_to_neighbours_A": {"Co": [2.15, 2.17, 2.19], "Ru": [2.21], "Si": [2.65, 2.67, 2.69]}, "guest_Voronoi_volume_A3": 13.1, "largest_move_of_the_host_A": 0.31, "guest_Bader_charge_e": -0.66, "segregation_energy_eV": -0.33}}, {"form": "in place of Si, 0.9 Å from the plane (the tightest site)", "such_places_per_nm2": 3.5, "r²SCAN": {"site_without_the_guest": {"neighbours": "3 Co at a mean 2.27 Å, 3 Ru at a mean 2.51 Å and 3 Si at a mean 2.64 Å", "Voronoi_volume_A3": 12.4}, "guest_to_neighbours_A": {"Co": [2.11, 2.22, 2.23], "Ru": [2.28, 2.37], "Si": [2.64, 2.74, 3.0]}, "guest_Voronoi_volume_A3": 12.2, "largest_move_of_the_host_A": 0.2, "guest_Bader_charge_e": -0.66, "segregation_energy_eV": 0.0}}, {"form": "in place of Si, 2.4 Å from the plane (the roomiest site)", "such_places_per_nm2": 3.5, "r²SCAN": {"site_without_the_guest": {"neighbours": "4 Co at a mean 2.34 Å and 6 Si at a mean 2.66 Å", "Voronoi_volume_A3": 13.6}, "guest_to_neighbours_A": {"Co": [2.2, 2.25, 2.29, 2.34], "Si": [2.63, 2.72, 2.76, 2.82, 2.88, 2.9]}, "guest_Voronoi_volume_A3": 14.0, "largest_move_of_the_host_A": 0.25, "guest_Bader_charge_e": -0.66, "segregation_energy_eV": 0.15}}, {"form": "in place of Si, 2.4 Å from the plane", "such_places_per_nm2": 1.17, "r²SCAN": {"site_without_the_guest": {"neighbours": "4 Co at a mean 2.30 Å, 6 Si at a mean 2.69 Å and 1 Ru at a mean 2.79 Å", "Voronoi_volume_A3": 13.0}, "guest_to_neighbours_A": {"Co": [2.18, 2.22, 2.22, 2.22], "Si": [2.7, 2.71, 2.71, 2.92, 2.92, 2.92]}, "guest_Voronoi_volume_A3": 13.5, "largest_move_of_the_host_A": 0.53, "guest_Bader_charge_e": -0.69, "segregation_energy_eV": 0.19}}, {"form": "in place of Si, 2.5 Å from the plane", "such_places_per_nm2": 3.5, "r²SCAN": {"site_without_the_guest": {"neighbours": "4 Co at a mean 2.32 Å and 6 Si at a mean 2.60 Å", "Voronoi_volume_A3": 13.0}, "guest_to_neighbours_A": {"Co": [2.15, 2.19, 2.2, 2.4], "Si": [2.57, 2.59, 2.6, 2.72, 2.78, 2.88]}, "guest_Voronoi_volume_A3": 13.1, "largest_move_of_the_host_A": 0.14, "guest_Bader_charge_e": -0.69, "segregation_energy_eV": 0.27}}], "lowest_form": {"segregation_energy_eV": {"r²SCAN": -0.54, "PBEsol": -0.5, "RPBE": -0.5}, "agreement": "The methods agree on the sign. In r²SCAN, PBEsol and RPBE the interface binds the guest. They span 0.04 eV, or 7% of the largest."}, "cohesion": {"method": "The cell is parted between its two materials by 13 Å of vacuum, with a dipole correction, and relaxed. The change in the work of separation is the guest's energy on the faces less that in its lowest form at the interface (Rice and Wang's measure), so a positive one strengthens it and a negative one embrittles it. This is ideal brittle parting, with no plasticity, and it matters only as far as the guest gathers there. r²SCAN relaxed 2 of the potential's forms on the faces. The two materials stay joined at the cell's second interface.", "lab_check": "This sort missed its lab check, of the sign of a guest's effect on adhesion. With the guest in the lowest form that counted on either face, r²SCAN (in some cases r²SCAN+rVV10) had the right sign in 12 of 13 cases where it lowers a measured adhesion, and in 6 of 11 where it raises one (3 of 11 before we found values on oxides' faces unsound, and stopped counting them). With the guest kept on the wire's face those were 9 of 13 and 9 of 11. Most of the measurements are loose, and a bare face can be far more reactive than a real one.", "with_the_guest_on_the_face_of_the_wire": {"form": "in place of Si, 0.2 Å beyond the outermost plane of the face of CoSi2", "r²SCAN": {"site_without_the_guest": {"neighbours": "3 Co at a mean 2.27 Å and 3 Si at a mean 2.60 Å"}, "guest_to_neighbours_A": {"Co": [2.2, 2.2, 2.2], "Si": [2.77, 2.77, 2.77]}, "largest_move_of_the_host_A": 0.12, "guest_Bader_charge_e": -0.59, "change_in_work_function_eV": -0.05, "segregation_energy_eV": -2.02}, "change_in_work_of_separation_eV_per_guest": {"r²SCAN": -1.47, "PBEsol": -1.32, "RPBE": -1.42}, "at_this_coverage": {"r²SCAN": {"J_m2": -0.28, "percent_of_the_clean_work": -7.1}}, "agreement": "The methods agree on the sign. In r²SCAN, PBEsol and RPBE it lowers the work of this parting, which isn't the easiest. They span 0.15 eV, or 10% of the largest."}, "with_the_guest_on_the_face_of_the_other_material": {"form": "1.6 Å beyond the outermost plane of the face of Ru, with one Si site left empty on the other face", "r²SCAN": {"site_without_the_guest": {"neighbours": "3 Co at a mean 2.27 Å and 3 Si at a mean 2.60 Å"}, "guest_to_neighbours_A": {"Ru": [2.29, 2.29, 2.29]}, "largest_move_of_the_host_A": 0.15, "guest_Bader_charge_e": -0.52, "change_in_work_function_eV": 0.11, "segregation_energy_eV": -2.41}, "change_in_work_of_separation_eV_per_guest": {"r²SCAN": -1.87, "PBEsol": -1.65, "RPBE": -2.0}, "at_this_coverage": {"r²SCAN": {"J_m2": -0.35, "percent_of_the_clean_work": -9.1}}, "agreement": "The methods agree on the sign. In r²SCAN, PBEsol and RPBE it lowers the work of separation of the interface. They span 0.35 eV, or 18% of the largest."}, "notes_on_the_results": {"doubts": ["The clean CoSi2 parts more easily within itself, so this isn't where the joint would break, and its own atoms may also gain by staying on the other face."]}}, "structure": {"about": "The lowest form at the interface, relaxed in r²SCAN, in Å, from the guest outwards. The interface is normal to z.", "cell": [[9.396, 3.255, 0.0], [-7.517, 6.51, 0.0], [5.638, -1.085, 23.791]], "atoms": "S 0.00 0.00 0.00; Co 0.03 -1.93 -1.16; Co -1.69 0.94 -1.17; Co 1.66 0.99 -1.16; Ru 1.40 0.99 1.53; Ru 0.16 -1.71 1.53; Ru -1.56 0.72 1.53; Si -2.01 -1.19 -1.90; Si 2.04 -1.14 -1.90; Si -0.03 2.34 -1.90; Si -1.74 -3.04 -0.25; Si -1.76 3.03 -0.25; Si 3.50 0.01 -0.25; Si 1.80 -3.01 -0.29; Si -3.51 -0.06 -0.29; Si 1.71 3.07 -0.29; Ru -2.67 -1.82 1.64; Ru 2.91 -1.41 1.64; Ru -0.24 3.23 1.65; Ru 0.00 0.00 3.69; Si 0.01 -2.16 -3.40; Si -1.87 1.07 -3.40; Si 1.87 1.09 -3.40; Co -3.88 -2.23 -0.77; Co 3.88 -2.24 -0.77; Co 0.01 4.48 -0.77; Ru -2.68 -0.24 3.71; Ru 1.55 -2.20 3.71; Ru 1.13 2.44 3.71; Ru -1.58 2.26 3.69; Ru -1.16 -2.50 3.69; Ru 2.75 0.24 3.69; Si 0.03 -4.28 -1.71; Si -3.72 2.11 -1.71; Si 3.69 2.17 -1.71; Ru 4.14 1.19 1.69; Ru -3.10 2.99 1.69; Ru -1.03 -4.18 1.69; Ru -4.27 0.48 1.79; Ru 1.72 -3.94 1.79; Ru 2.55 3.46 1.79; Co -1.93 -1.12 -4.12; Co 0.00 2.23 -4.12; Co 1.94 -1.11 -4.12; Si 0.00 0.00 -4.86; Si -3.82 -2.19 -3.23; Si 3.81 -2.21 -3.23; Si 0.01 4.40 -3.23; Co -5.64 1.09 -0.63; Ru 5.64 -1.08 1.03; Co -3.78 2.16 -4.00; Si 5.64 -1.08 -1.72; Ru -1.40 0.67 5.82; Ru 0.12 -1.54 5.82; Ru 1.27 0.88 5.82; Ru 4.37 -1.95 3.74; Ru -4.30 2.05 3.80; Ru 3.93 2.70 3.80; Ru 0.38 -4.76 3.80; Si -1.87 -3.29 -4.83; Si -1.91 3.27 -4.83; Si 3.79 0.02 -4.83; Si -3.79 0.01 -4.85; Si 1.89 -3.28 -4.85; Si -5.64 1.09 -3.15; Ru -2.59 -1.84 5.86; Ru 2.89 -1.33 5.86; Ru -0.29 3.17 5.86; Ru 5.52 0.45 3.74; Si -1.89 -1.09 -6.40; Si 0.01 2.18 -6.40; Si 1.88 -1.09 -6.40; Co -5.63 -1.05 -4.00; Co 5.64 -1.08 -4.00; Ru -4.13 0.41 5.74; Ru 1.71 -3.78 5.74; Ru 2.42 3.37 5.74; Co 0.00 0.00 -7.13; Ru 4.08 1.12 5.83; Si -3.76 2.16 -6.34; Co -1.88 -3.26 -7.11; Co -1.88 3.27 -7.11; Co 3.77 0.00 -7.12; Co -3.77 0.00 -7.14; Ru 7.03 -1.74 3.74; Si -1.88 1.09 -7.86; Si 0.00 -2.18 -7.86; Si 1.89 1.09 -7.86; Ru 4.51 -3.53 5.83; Ru 5.64 -1.08 5.90; Ru -2.73 -0.16 7.86; Ru 1.51 -2.28 7.86; Ru 1.23 2.44 7.86; Ru -1.64 2.22 7.90; Ru -1.10 -2.53 7.90; Ru 2.74 0.31 7.90; Ru 0.00 0.00 8.48; Si 5.64 -1.08 -6.33; Si -5.64 -1.08 -6.34; Co -7.49 2.15 -4.00; Si -7.49 0.02 -4.85; Si -3.76 -2.17 -7.92; Si 3.76 -2.17 -7.92; Si 0.00 4.35 -7.92; Ru -4.43 1.97 7.75; Ru 0.51 -4.82 7.75; Ru 3.92 2.85 7.75; Ru 4.28 -2.04 8.01; Si 0.00 0.00 -9.41; Co -5.63 3.24 -7.15; Ru 5.49 0.57 8.01; Si -5.64 1.09 -7.93; Si -7.51 2.17 -6.34; Si -1.99 -1.27 9.81; Si -0.10 2.36 9.81; Si 2.10 -1.09 9.81; Si -1.91 -3.26 -9.41; Si -1.87 3.28 -9.41; Si 3.77 -0.03 -9.41; Si -3.79 -0.02 -9.44; Ru 8.32 -0.84 5.83; Co -7.51 0.02 -7.14; Co -1.92 1.11 -10.15; Co 1.92 1.11 -10.15; Co 0.00 -2.22 -10.15; Co -1.85 0.99 10.30; Co 0.08 -2.10 10.30; Co 1.78 1.11 10.30; Si 3.80 1.95 9.83; Ru 7.15 -1.78 8.01; Si 1.88 -1.08 -10.86; Si -1.88 -1.09 -10.86; Si 0.00 2.17 -10.86; Co -3.79 -2.20 -10.25; Si 0.00 0.00 11.27; Si 5.64 -1.08 9.82; Si 3.93 -4.19 9.83; Si -5.60 3.24 -9.44; Co 3.82 -2.17 10.70; Co -5.64 1.09 10.14; Co -3.71 4.33 -10.25; Co -5.64 1.08 -10.26; Si -3.78 0.02 11.26; Si 1.88 -3.28 11.26; Si 1.91 3.27 11.26; Si -3.78 2.18 -11.05; Si 3.71 -0.01 11.40; Si -7.52 0.04 -9.44; Co 5.61 1.03 10.70; Si -5.61 -1.07 -11.05; Si 5.64 -1.08 -11.10; Si 5.67 -3.30 11.40; Co 7.49 -2.12 10.70; Si 9.18 -1.01 9.83; Si -7.52 2.15 -11.05; Si 7.54 0.05 11.40; Co -9.41 1.13 -10.25"}, "run_times": ["relaxations with the learned potential PET-MAD, which propose the guest's sites, 3 runs (96 to 157 atoms): 55 to 273 s each on 16 vCPUs (AMD EPYC, Intel Xeon).", "r²SCAN relaxation, 12 runs (96 to 157 atoms): 67 to 1,422 s each on 8 vCPUs (AMD EPYC, Intel Xeon).", "r²SCAN single point, with a search for lower electronic states, in the DFT code, 2 runs (96 atoms): 477 to 478 s each on 8 vCPUs (AMD EPYC).", "PBEsol stresses of the perfect crystal, for its lattice, in the DFT code (3 atoms): 6 s on 16 vCPUs (AMD EPYC).", "PBEsol single point, with a search for lower electronic states, in the DFT code, 2 runs (96 atoms): 164 to 176 s each on 8 vCPUs (AMD EPYC).", "RPBE stresses of the perfect crystal, for its lattice, in the DFT code (3 atoms): 6 s on 16 vCPUs (AMD EPYC).", "RPBE single point, with a search for lower electronic states, in the DFT code, 2 runs (96 atoms): 163 to 199 s each on 8 vCPUs (AMD EPYC).", "r²SCAN single point, with a search for lower electronic states, in the DFT code, 2 runs (157 atoms): 1,094 to 1,864 s each on 16 vCPUs (AMD EPYC).", "r²SCAN single point, with a search for lower electronic states, in the DFT code, 8 runs (157 atoms): 57 to 86 s each on one H100.", "PBEsol single point, with a search for lower electronic states, in the DFT code, 3 runs (157 atoms): 27 s each on one H100.", "PBEsol single point, with a search for lower electronic states, in the DFT code (157 atoms): 26 s on one H200.", "RPBE single point, with a search for lower electronic states, in the DFT code, 3 runs (157 atoms): 28 to 34 s each on one H100.", "RPBE single point, with a search for lower electronic states, in the DFT code (157 atoms): 28 s on one H200.", "r²SCAN relaxation (157 atoms): 15 s on one H200.", "r²SCAN relaxation, 2 runs (157 atoms): 15 to 21 s each on one H100.", "r²SCAN relaxation (157 atoms): 1,405 s on 16 vCPUs (Intel Xeon).", "PBEsol single point, with a search for lower electronic states, in the DFT code (157 atoms): 888 s on 16 vCPUs (Intel Xeon).", "RPBE single point, with a search for lower electronic states, in the DFT code (157 atoms): 1,054 s on 16 vCPUs (Intel Xeon)."]}